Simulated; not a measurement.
{"formula": "CdCoTeO6", "space_group": "P-31c", "property": "electric field gradients and quadrupole couplings", "method": {"name": "r²SCAN+U (U = 2.3 eV on Co)", "program": "dft", "known_error": "In our tests on 74 crystals, none a known magnet or with a U, 83 quadrupole couplings lay typically 10% from the measured ones, but small ones can be far off, and in four salts with nearly degenerate d orbitals Fe's Mössbauer splittings were mostly 1.6 to 3 times too large."}, "notes": ["The gradients are for atoms at rest. Vzz is the tensor's principal value of largest size. A coupling is the size of eQVzz/h, for the isotope's tabulated quadrupole moment Q (Stone, IAEA, INDC(NDS)-0833, 2021).", "Spin–orbit coupling is left out, which can move the gradients at and beside Te. In our tests it moved some heavy elements' by next to nothing, and Bi's in Bi₂Se₃ by over half.", "The gradients are those of the magnetic state, whose order, uneven filling of the orbitals or slight distortion can give a site a gradient or an asymmetry that the structure's symmetry forbids. Where it makes a site's atoms differ, the largest is given. An NQR line leaves out the hyperfine field of that order, which would split it.", "The remaining notes are on the crystal's structure and ground state.", "In our tests on oxides, the gap in r²SCAN with a U missed measured ones by 0.5 eV on average, and was about as often too wide as too narrow.", "r²SCAN+U can choose the wrong magnetic order, or give one to a crystal that really has none."], "caution": "The crystal's structure or ground state is in some doubt; see the notes after the results.", "structure": {"cell": {"a": 5.011, "c": 9.707}, "sites": [["Cd", "2b", 0, 0, 0], ["Co", "2c", "1/3", "2/3", 0.25], ["Te", "2d", "2/3", "1/3", 0.25], ["O", "12i", 0.008, 0.37, 0.143]], "relaxed_in": "r²SCAN+U (U = 2.3 eV on Co)", "starting_structure": "a calculated one from the Alexandria database"}, "values": {"sites": {"Cd": {"Vzz_1e21_V_per_m2": -4.08, "asymmetry": 0.0}, "Co": {"Vzz_1e21_V_per_m2": 14.5, "asymmetry": 0.03, "Vzz_axis": "along c", "isotope": "59Co", "quadrupole_coupling_size_MHz": 148, "highest_NQR_line_MHz": 31.6}, "Te": {"Vzz_1e21_V_per_m2": 5.25, "asymmetry": 0.0}, "O": {"Vzz_1e21_V_per_m2": -12.4, "asymmetry": 0.44, "isotope": "17O", "quadrupole_coupling_size_MHz": 7.7, "highest_NQR_line_MHz": 2.23}}}, "ground_state": {"method": "r²SCAN+U", "program": "dft", "energy_above_hull_meV_per_atom": 15, "magnetic_order": "antiferromagnetic"}, "notes_on_the_results": {"notes": ["By Löwdin's projections, Co's d orbitals hold 7.04 electrons, and dxy + dx²−y² − (dxz + dyz)/2 − dz² is +0.47, with z along the axis of Vzz. These counts move charge from anions to cations, so they compare only between sites with like neighbours, and to about 0.03 electron. A positive imbalance makes Vzz more positive, but uneven p orbitals, which aren't counted, often outweigh it.", "The remaining notes are on the crystal's structure and ground state.", "The electrons with a U may settle in several states, and this is the lowest that a search found in this cell."]}, "run_times": {"this_property": ["r²SCAN+U single point with electric field gradients (36 atoms, 128 k-points, spin-polarised): 64 s on 16 vCPUs (Intel Xeon).", "r²SCAN+U single point (36 atoms, 128 k-points, spin-polarised): 1.8 min on 16 vCPUs (Intel Xeon).", "Together these used 45 vCPU-minutes."]}}